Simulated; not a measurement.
{"formula": "AgSb2", "space_group": "P-3m1", "property": "Mössbauer parameters", "of": {"nucleus": "121Sb"}, "method": {"name": "r²SCAN+rVV10", "program": "dft", "known_error": "In our tests its isomer shifts missed 16 measured ones by 0.5 mm/s on average, and its quadrupole couplings missed 83 measured ones of various elements, three of them Sb's, by 10% in the median."}, "notes": ["The parameters are for atoms at rest. Velocities are for the γ ray of 37.13 keV. The coupling is eQVzz, for the ground level's tabulated quadrupole moment Q of −543 mb (Stone, IAEA, INDC(NDS)-0833, 2021).", "The isomer shift is against InSb, from the density at the nucleus by a straight line that is fitted to the measured shifts of 16 sites. In our tests that line put InSb itself at +0.47 mm/s, and not at zero. How well it ranks similar crystals hasn't been tested.", "Spin–orbit coupling is left out, which can move the gradients at and beside Sb. In our tests it moved some heavy elements' by next to nothing, and Bi's in Bi₂Se₃ by over half."], "caution": "Some of these results are doubtful; see the notes after them.", "structure": {"cell": {"a": 4.105, "c": 5.175}, "sites": [["Ag", "1a", 0, 0, 0], ["Sb", "2d", "1/3", "2/3", 0.3256]], "relaxed_in": "r²SCAN+rVV10", "starting_structure": "a calculated one from the Alexandria database"}, "values": {"sites": {"Sb": {"isomer_shift_mm_per_s": -1.89, "quadrupole_coupling_mm_per_s": -0.34, "Vzz_1e21_V_per_m2": 0.78, "asymmetry": 0, "Vzz_axis": "along c"}}}, "ground_state": {"method": "r²SCAN+rVV10", "program": "dft", "energy_above_hull_meV_per_atom": 119, "magnetic_order": "none"}, "notes_on_the_results": {"notes": ["At Sb, a coarser mesh of k-points changes the quadrupole coupling by 0.03 mm/s.", "By Löwdin's projections, Sb's valence shell holds 1.79 s and 3.36 p electrons, of which the p orbital along the axis of Vzz holds 1.12 electrons, and the two across it 1.12 each on average. These counts move charge from anions to cations, so they compare only between sites with like neighbours, and to about 0.03 electron. In our tests an imbalance of under 0.2 electron followed the gradient poorly. In a few test crystals an s electron was worth about −19 mm/s of shift, and a p electron +1.", "The remaining notes are on the crystal's structure and ground state.", "Another structure of this formula, one built by analogy with a form of AgP₂, in space group P2_1/c, lies 29 meV per atom below the crystal."]}, "run_times": {"this_property": ["r²SCAN+rVV10 single point with electric field gradients, 2 runs (3 atoms): 9 s (6,174 k-points) and 14 s (13,122 k-points) on 16 vCPUs (Intel Xeon).", "r²SCAN+rVV10 single point (3 atoms, 3,328 k-points): 35 s on 4 vCPUs (Intel Xeon).", "Together these used 8.5 vCPU-minutes."]}}